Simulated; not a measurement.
{"formula": "C18H16ClNO", "space_group": "P2_1", "property": "relaxed structure and formation energy", "method": {"name": "r²SCAN+rVV10", "program": "dft", "known_error": "On molecular and organic crystals with hydrogen in our tests, none with a Hubbard U, it put 14 formation energies 0.1 eV per atom below their measured enthalpies, and made volumes 5% too small, on average. Its competing phases and elements may have used any of our builds. Put on one zero, their energies agreed within 0.13 meV per atom in nine of ten, but about one magnetic run in fifty ended in another state."}, "notes": ["The hull is built from a list of measured and predicted phases of these elements, in the same method. Most of those were relaxed by a learned potential and then loosely by DFT, which in a few left the potential's cell as it was.", "The formation energy leaves out zero-point energy, which matters with so much hydrogen.", "The cohesive energy is relative to free atoms, and not to free molecules.", "An organic compound can lie far above the hull and still keep, since its bonds change only over high barriers.", "The groups are judged by their atoms' distances, and leave out bonds to metals.", "A label such as C1 counts that element's sites, in the structure's order.", "The formation energy is relative to graphite, H₂ molecules, O₂ molecules, N₂ molecules and Cl₂ molecules.", "Our list of phases has no other structure of this formula, so none was compared.", "In a crystal of molecules, the gap in r²SCAN+rVV10 was typically 35 to 45% narrower than by G₀W₀ in our tests."], "values": {"formation_energy_eV_per_atom": -0.019, "energy_above_hull_meV_per_atom": 269, "cohesive_energy_eV_per_atom": 5.02, "band_gap_eV": 3.38, "gap_is_direct": false, "least_direct_gap_eV": 3.4, "density_g_per_cm3": 1.39, "volume_Å3_per_atom": 9.62, "magnetic_order": "none", "covalent_groups_of_non_metals_per_formula_unit": {"C18H16ClNO": 1}, "dimensions_of_bonding": 0, "is_polar": true, "nearest_neighbours_Å": {"C–H": 1.08, "C–C": 1.34, "C–N": 1.44, "O–N": 1.44, "C–Cl": 1.74}, "neighbours": {"C1, C2, C7, C8, C11, C12, C14, C15, C17 and C18": "1 H at 1.08 to 1.09 Å and 2 C at 1.34 to 1.49 Å (C–C–C 118 to 125°)", "C3 and C9": "2 H at 1.09 to 1.10 Å (107 to 109° apart) and 2 C at 1.50 to 1.56 Å (C–C–C 103 to 110°)", "C4": "1 H at 1.09 Å, 2 C at 1.49 and 1.56 Å and 1 N at 1.49 Å", "C5": "1 H at 1.09 Å, 1 O at 1.45 Å and 2 C at 1.52 and 1.53 Å", "C6 and C13": "3 C at 1.39 to 1.50 Å", "C10": "2 C at 1.39 and 1.40 Å and 1 N at 1.44 Å", "C16": "2 C at 1.39 Å (122° apart) and 1 Cl at 1.74 Å", "H1, H2, H3, H4, H5, H6, H7, H8, H9, H10, H11, H12, H13, H14, H15 and H16": "1 C at 1.08 to 1.10 Å", "O": "1 N at 1.44 Å and 1 C at 1.45 Å (N–O–C 104°)", "N": "2 C at 1.44 and 1.49 Å and 1 O at 1.44 Å", "Cl": "1 C at 1.74 Å"}, "lowest_mixture_of_other_formulas": [{"formula": "C", "share_of_atoms": 0.419}, {"formula": "CH4", "space_group": "I-43m", "share_of_atoms": 0.338, "formation_energy_eV_per_atom": -0.258, "structure_is_from": "the Materials Project"}, {"formula": "NH4Cl", "space_group": "P-43m", "share_of_atoms": 0.162, "formation_energy_eV_per_atom": -0.706, "structure_is_from": "the Materials Project"}, {"formula": "H2O", "space_group": "R-3", "share_of_atoms": 0.081, "formation_energy_eV_per_atom": -1.067, "structure_is_from": "the Materials Project"}], "energy_above_that_mixture_meV_per_atom": 269}, "structure": {"cell": {"a": 10.597, "b": 5.256, "c": 12.791, "beta": 88.6}, "sites": [["C", "2a", 0.0112, 0, 0.2124], ["C", "2a", 0.0522, 0.0175, 0.1129], ["C", "2a", 0.0642, 0.8597, 0.6701], ["C", "2a", 0.1009, 0.6396, 0.745], ["C", "2a", 0.1135, 0.7687, 0.5632], ["C", "2a", 0.1644, 0.8912, 0.069], ["C", "2a", 0.2151, 0.6739, 0.1156], ["C", "2a", 0.2234, 0.9853, 0.9775], ["C", "2a", 0.2432, 0.8743, 0.5341], ["C", "2a", 0.3084, 0.5586, 0.6698], ["C", "2a", 0.3232, 0.5591, 0.0745], ["C", "2a", 0.331, 0.8683, 0.936], ["C", "2a", 0.3412, 0.759, 0.6025], ["C", "2a", 0.3819, 0.6561, 0.9845], ["C", "2a", 0.3982, 0.4428, 0.7312], ["C", "2a", 0.446, 0.2287, 0.3373], ["C", "2a", 0.4658, 0.8437, 0.5995], ["C", "2a", 0.4775, 0.0269, 0.2716], ["H", "2a", -0.001, 0.6395, 0.9403], ["H", "2a", 0.0381, 0.3822, 0.3295], ["H", "2a", 0.046, 0.7967, 0.5012], ["H", "2a", 0.0633, 0.8898, 0.2691], ["H", "2a", 0.1064, 0.0403, 0.6926], ["H", "2a", 0.1586, 0.7072, 0.8088], ["H", "2a", 0.168, 0.5916, 0.1836], ["H", "2a", 0.1842, 0.1516, 0.9397], ["H", "2a", 0.2428, 0.0816, 0.5412], ["H", "2a", 0.2669, 0.8301, 0.4522], ["H", "2a", 0.3604, 0.3908, 0.1119], ["H", "2a", 0.3759, 0.9403, 0.8648], ["H", "2a", 0.3695, 0.2866, 0.7817], ["H", "2a", 0.4066, 0.9369, 0.2244], ["H", "2a", 0.4657, 0.5651, 0.952], ["H", "2a", 0.4937, 0.9997, 0.5485], ["O", "2a", 0.1253, 0.4953, 0.5769], ["N", "2a", 0.1806, 0.4681, 0.6777], ["Cl", "2a", 0.2914, 0.3395, 0.3416]], "relaxed_in": "r²SCAN+rVV10", "before_relaxation": {"source": "a measured one from the Crystallography Open Database", "space_group": "P2_1", "cell": {"a": 10.58, "b": 5.345, "c": 12.873, "beta": 90.2}, "sites": [["C", "2a", 0.0075, 0, 0.2127], ["C", "2a", 0.0474, 0.0197, 0.116], ["C", "2a", 0.0667, 0.8536, 0.6734], ["C", "2a", 0.105, 0.6381, 0.7457], ["C", "2a", 0.1093, 0.7662, 0.5665], ["C", "2a", 0.16, 0.9016, 0.0726], ["C", "2a", 0.2134, 0.6912, 0.1166], ["C", "2a", 0.2163, 0.9986, 0.9837], ["C", "2a", 0.2361, 0.8663, 0.5354], ["C", "2a", 0.3085, 0.5643, 0.6701], ["C", "2a", 0.3212, 0.5852, 0.0754], ["C", "2a", 0.3237, 0.8918, 0.9431], ["C", "2a", 0.3373, 0.7586, 0.6031], ["C", "2a", 0.3762, 0.6855, 0.9893], ["C", "2a", 0.3999, 0.4554, 0.731], ["C", "2a", 0.4492, 0.2329, 0.3387], ["C", "2a", 0.4611, 0.8412, 0.5988], ["C", "2a", 0.4766, 0.0425, 0.2728], ["H", "2a", 0.0017, 0.6202, 0.9297], ["H", "2a", 0.0258, 0.3811, 0.3252], ["H", "2a", 0.044, 0.8065, 0.5127], ["H", "2a", 0.0524, 0.8923, 0.2585], ["H", "2a", 0.11, 0.0107, 0.6934], ["H", "2a", 0.1578, 0.7031, 0.8043], ["H", "2a", 0.1756, 0.6183, 0.1762], ["H", "2a", 0.1801, 0.1406, 0.9507], ["H", "2a", 0.2363, 0.0509, 0.5415], ["H", "2a", 0.253, 0.8227, 0.462], ["H", "2a", 0.3572, 0.4414, 0.1072], ["H", "2a", 0.3615, 0.9613, 0.8828], ["H", "2a", 0.3786, 0.3205, 0.7757], ["H", "2a", 0.4127, 0.9705, 0.2302], ["H", "2a", 0.4506, 0.6125, 0.9615], ["H", "2a", 0.4838, 0.9725, 0.5528], ["O", "2a", 0.1214, 0.4997, 0.5794], ["N", "2a", 0.1811, 0.4693, 0.6795], ["Cl", "2a", 0.2952, 0.3424, 0.3452]]}}, "measured": ["Measured at 120 K: a = 10.580 Å, b = 5.345 Å, c = 12.873 Å and β = 90.20° (Acosta et al., Acta Crystallographica C, 2008; COD 2016760). The relaxed volume is 2.2% smaller. In the measured cell, the relaxed fractional coordinates put every atom but H within 0.15 Å of its measured place, and every H within 0.30 Å. A measured place of H is often rough, above all where it was found with X-rays, which hardly see H and put it too near the atom that it is bonded to."], "notes_on_the_results": {"notes": ["DFT reaches this structure both by itself and after a learned potential has taken the relaxation's first steps. No distortion of lower symmetry was looked for, except any that an order of spins or orbitals brings, so the crystal may be unstable against one.", "The strongest bonds, judged by their lengths, form separate C₁₈H₁₆ONCl groups, and the shortest contact between those is H–H at 2.11 Å. Between atoms other than H it is C–O at 3.35 Å.", "No moments survive from a start with parallel spins.", "The band gap is indirect, from a point near k = (0.5, 0.44, 0.5) to Γ. The least direct gap lies at the zone-boundary point k = (0, 0, 0.5). Here k is in the reciprocal axes of the conventional cell."]}, "run_times": {"relaxation_and_ground_state": ["The learned potential PET-MAD, first guess at the structure, which DFT may not use (74 atoms): 53 s on 4 vCPUs (AMD EPYC).", "r²SCAN+rVV10 single point, 2 runs (74 atoms, 16 k-points, spin-polarised): 22 s each on 16 vCPUs (AMD EPYC).", "r²SCAN+rVV10 relaxation, 3 runs (74 atoms): from 29 s (60 k-points, 2 steps) to 62 s (16 k-points, 15 steps) on 16 vCPUs (AMD EPYC), summing to 2.1 min.", "r²SCAN+rVV10 single point with band energies, 3 runs (74 atoms, 16 k-points): from 23 s (bands at 37 k-points) to 32 s (bands at 42 k-points) on 16 vCPUs (AMD EPYC), summing to 83 s.", "Together these used 70 vCPU-minutes."]}}